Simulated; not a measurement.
{"formula": "CoSb3", "space_group": "Im-3", "property": "relaxed structure and ground state", "method": {"name": "r²SCAN+D3", "program": "dft", "in_general": "The crystal is relaxed with density functional theory in a plane-wave PAW code, using r²SCAN+D3, with spin. That is r²SCAN, a meta-GGA functional, with the D3(BJ) correction for dispersion forces. DFT starts from a learned potential's guess (PET-MAD or PET-OMat) where that lies near the starting structure, and from the starting structure too where the guess goes far. A few collinear magnetic orders are tried wherever a moment survives, and the relaxation keeps the starting symmetry unless such an order lowers it. All this is at 0 K, for perfectly ordered crystals, without zero-point energy, spin–orbit coupling or a Hubbard U. D3 adds an attraction between pairs of atoms, whose strength goes by their elements and their numbers of neighbours. It is used with Becke–Johnson damping and without its three-body term. D4 has one, but its pair terms differ too, since they depend on charges and have other fitted numbers. In the binding between layers, chains or molecules, that difference outweighed the triples in about half of 38 crystals that we compared. For some elements the pairs' strength can change abruptly with the number of neighbours, which put steps of up to 75 meV per atom in the energies of their measured crystals as we scaled the cells. Such steps turned up with Cr, Mn, Fe, Co, Ni, Ge, Mo, Tc, Ru, Pd, In, Sn, W, Re, Tl and Pb, though seldom with some of them.", "caveats": ["r²SCAN puts the magnetic metals Cr, Fe and Co too low in energy beside many of their compounds, so one that has been made can seem unstable, most of all where that element is among its competing phases. In our tests, the formation energies of CoSb, Co₂P, Zr₂Co, HfCo₂, FeGe, FeSi and Cr₃Si lay about 0.1 to 0.2 eV per atom above measured ones, but those of Pt's alloys with Cr or Fe (CrPt₃, FePt, FePt₃ and Fe₃Pt) lay about as far below."]}, "notes": ["r²SCAN puts the magnetic metals Cr, Fe and Co too low in energy beside many of their compounds, so one that has been made can seem unstable, most of all where that element is among its competing phases. In our tests, the formation energies of CoSb, Co₂P, Zr₂Co, HfCo₂, FeGe, FeSi and Cr₃Si lay about 0.1 to 0.2 eV per atom above measured ones, but those of Pt's alloys with Cr or Fe (CrPt₃, FePt, FePt₃ and Fe₃Pt) lay about as far below.", "The dispersion term of r²SCAN+D3 can change abruptly with an atom's number of neighbours. As we scaled measured crystals' cells, this put steps of up to 15 meV per atom in the energies of some with Co. We didn't check this crystal or its elements' references for such a step. One could make its cell and energy wrong."], "values": {"volume_Å3_per_atom": 22.81, "density_g_per_cm3": 7.72, "formation_energy_eV_per_atom": -0.161, "band_gap_eV": 0.49, "least_direct_gap_eV": 0.49, "magnetic_order": "none"}, "structure": {"cell": {"a": 9.003}, "sites": [["Co", "8c", 0.25, 0.25, 0.25], ["Sb", "24g", 0, 0.1586, 0.3339]], "relaxed_in": "r²SCAN+D3", "starting_structure": "a measured one from the Crystallography Open Database", "before_relaxation": {"space_group": "Im-3", "cell": {"a": 9.035}, "sites": [["Co", "8c", 0.25, 0.25, 0.25], ["Sb", "24g", 0, 0.1602, 0.3351]]}}, "measured": ["Measured at an unlisted temperature: a = 9.035 Å (Acta Chemica Scandinavica A 28, 99, 1974; COD 9015513). The relaxed volume is 1.1% smaller. In the measured cell, the relaxed fractional coordinates put every atom within 0.02 Å of its measured place."], "notes_on_the_results": {"notes": ["Relaxed CoSb₃: space group Im-3, 16 atoms in the primitive cell, 22.81 Å³ per atom, 7.72 g/cm³", "Neighbours: Co has 6 Sb at 2.51 Å [octahedron, angles 86 to 94°]. Sb has 2 Co at 2.51 Å (127° apart) and 2 Sb at 2.86 and 2.99 Å.", "Formation energy: −0.161 eV per atom, from ferromagnetic fcc Co (space group Fm-3m; r²SCAN+D3 puts this form 24 meV per atom lower than hcp Co) and rhombohedral Sb (space group R-3m).", "Magnetism: no moments survive from a start with parallel spins.", "Band gap (r²SCAN+D3): 0.49 eV, direct, at Γ."]}, "run_times": {"this_calculation": ["r²SCAN+D3 single point, 3 runs (16 atoms): from 19 s (128 k-points) to 31 s (3×3×3 k-mesh, spin-polarised) on 4 vCPUs, summing to 79 s.", "r²SCAN+D3 relaxation (16 atoms, 4×4×4 k-mesh, 5 steps): 52 s on 16 vCPUs (Intel Xeon).", "r²SCAN+D3 single point with band energies (16 atoms, 4×4×4 k-mesh, bands at 38 k-points): 8 s on 16 vCPUs (AMD EPYC).", "r²SCAN+D3 single point with band energies (16 atoms, 4×4×4 k-mesh, bands at 16 k-points): 42 s on 4 vCPUs (AMD EPYC).", "s-dftd3, D3 dispersion energies at several volumes (16 atoms): 1 s on 4 vCPUs (AMD EPYC).", "Together these used 24 vCPU-minutes."]}}